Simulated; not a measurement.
{"material": "amorphous Ge₃₅Sb₃₂Te₃₃", "nominal_atomic_percent": {"Ge": 35.0, "Sb": 32.0, "Te": 33.0}, "how_its_cells_were_made": "A learned potential (a NEP) cooled 6 melts of about 100 atoms (starting temperature 1200 K) at 0.7 K/ps, under 0.3 GPa, and another, PET-MAD, annealed them. VASP, in r²SCAN+rVV10 without spin, then relaxed each glass's atoms and volume at 0 K. The melts were cooled under a load, which was chosen to bring six trial glasses near their measured densities. So fast a quench leaves more disorder than a real glass has, and the composition may really crystallise or unmix.", "cell": "Number 6 of 6. One cell's values scatter about the glass's.", "atoms_in_the_cell": {"Ge": 35, "Sb": 32, "Te": 33}, "structure": {"method": "A learned potential's quench, last relaxed in r²SCAN+rVV10 by our DFT code.", "cubic_cell_side_angstrom": 14.605, "positions_angstrom": {"Ge": [[0.65, 13.59, 1.81], [12.07, 9.15, 2.2], [4.07, 1.3, 8.64], [14.45, 11.35, 4.85], [1.18, 4.23, 7.58], [10.33, 8.87, 0.4], [3.53, 10.5, 5.81], [14.51, 13.37, 12.75], [2.7, 3.11, 12.23], [13.46, 0.81, 11.82], [4.39, 4.74, 5.95], [10.64, 13.63, 0.57], [6.78, 14.14, 5.73], [8.05, 3.15, 8.03], [8.69, 3.91, 12.59], [5.95, 2.12, 2.88], [14.03, 8.49, 13.41], [1.54, 11.75, 3.1], [0.52, 11.56, 11.15], [11.85, 2.0, 13.45], [11.19, 13.44, 4.74], [2.27, 6.41, 1.15], [10.42, 4.86, 1.54], [8.49, 0.9, 0.2], [1.32, 9.8, 1.77], [1.66, 7.77, 3.1], [1.4, 9.42, 12.2], [12.19, 2.45, 8.63], [0.72, 2.14, 10.83], [10.92, 9.29, 5.71], [3.52, 8.42, 4.51], [13.79, 9.95, 0.71], [9.48, 7.82, 4.13], [3.87, 7.14, 6.57], [13.05, 9.33, 4.51]], "Sb": [[13.0, 11.19, 9.54], [3.46, 0.07, 11.13], [3.94, 12.38, 3.94], [8.84, 11.03, 14.39], [11.18, 11.19, 11.84], [3.52, 7.54, 11.54], [3.4, 4.15, 2.14], [2.59, 14.38, 5.49], [5.99, 5.54, 11.28], [10.24, 1.4, 4.49], [4.32, 7.57, 14.37], [5.96, 1.18, 13.7], [10.55, 8.2, 8.2], [2.04, 14.32, 14.17], [14.31, 6.87, 4.74], [5.27, 9.33, 7.57], [11.59, 5.74, 7.18], [7.18, 5.31, 6.6], [7.27, 9.01, 5.01], [0.36, 0.77, 3.78], [7.11, 9.81, 12.44], [7.64, 13.98, 9.95], [8.74, 7.08, 1.51], [13.23, 12.53, 0.35], [0.0, 6.0, 14.35], [7.83, 11.65, 3.89], [10.56, 11.88, 2.71], [5.57, 8.28, 2.82], [9.68, 5.28, 5.09], [13.61, 13.72, 5.76], [2.44, 12.53, 9.48], [11.5, 8.36, 12.52]], "Te": [[8.05, 7.14, 12.53], [4.82, 1.53, 5.43], [4.25, 10.25, 10.11], [11.97, 1.28, 1.43], [8.79, 10.75, 10.32], [4.59, 0.31, 1.41], [3.56, 4.01, 8.86], [1.13, 2.37, 14.38], [6.57, 2.17, 9.99], [10.08, 11.73, 6.5], [7.66, 6.81, 8.87], [13.18, 8.39, 9.35], [5.8, 13.3, 12.14], [13.84, 4.15, 9.84], [1.21, 0.7, 8.65], [12.04, 0.05, 9.72], [6.53, 11.2, 1.39], [12.78, 2.46, 6.14], [10.2, 4.21, 9.27], [5.66, 5.46, 3.41], [9.57, 1.34, 12.23], [5.96, 12.9, 8.03], [1.94, 4.13, 4.63], [12.76, 6.47, 2.17], [2.87, 10.32, 14.29], [5.02, 4.66, 13.86], [1.18, 10.62, 6.97], [11.24, 4.66, 13.44], [8.93, 0.85, 7.05], [7.89, 3.52, 0.61], [1.49, 5.55, 11.83], [7.97, 0.31, 3.02], [1.39, 6.99, 7.47]]}}, "density": {"method": "The volume that VASP's r²SCAN+rVV10 gave after the learned potential's quench.", "known_error": "It was about 4% under the measured density in 32 chalcogenide glasses and films.", "g_per_cm3": 5.68}, "thermal_conductivity": {"method": "Calculated by the harmonic theory of Allen and Feldman, in r²SCAN+rVV10 without spin, by our plane-wave PAW DFT code. That relaxed the cell's atoms again at its volume, to 0.003 eV/Å, and found its force constants by perturbation theory, at 300 eV and Γ. They were interpolated to 4×4×4 wavevectors. The long-ranged forces of the Born charges are left out in this cell, where the filled and empty levels at that k-point, which may be a defect's, lie within 0.5 eV, and the levels there are smeared by 0.05 eV. A mode's diffusivity sums its couplings to the others by the heat flux, and we gave that sum's delta function a Gaussian's standard deviation of 0.33 meV, which is four spacings of the lower half of the modes. The modes have Bose–Einstein statistics, and the structure is frozen at every temperature. Anharmonicity, the long free paths of sound waves, any electrons' heat and a film's interfaces are left out.", "known_error": "It usually reads low, and it failed its check on changes. For about 35 chalcogenide glasses and films at room temperature, it gave a median of about 0.75 of the measured value, and 0.6 to 1.15 for eight in ten. Most bulk selenides read about 0.7, as did Ge₂Sb₂Te₅, the best-measured film, while one laboratory's films and two Te-rich glasses mostly read high. It followed the changes among bulk Ge–Ga–Se glasses, but among like tellurides it did worse than assuming none. Other temperatures are unchecked, and many such glasses soften or crystallise below 600 K.", "cautions": ["Some of these results are doubtful; see the notes after them."], "at_300_k_w_per_m_k": 0.167, "along_x_y_and_z_at_300_k_w_per_m_k": [0.162, 0.167, 0.171], "by_temperature_w_per_m_k": {"100 K": 0.155, "150 K": 0.162, "200 K": 0.165, "250 K": 0.166, "300 K": 0.167, "400 K": 0.167, "500 K": 0.168, "600 K": 0.168}, "notes_on_the_results": {"cautions": ["In this cell, some interpolated modes away from Γ are imaginary, and are left out."]}}, "run_times": ["r²SCAN+rVV10 relaxation, perturbation theory and Allen–Feldman sums in our DFT code (100 atoms): 925 s on 16 vCPUs (AMD EPYC)."]}